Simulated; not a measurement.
{"formula": "Ba2TeBr2F", "space_group": "Ibam", "property": "electric field gradients and quadrupole couplings", "method": {"name": "r²SCAN+rVV10", "program": "dft", "known_error": "In our tests on 74 crystals, none a known magnet or with a U, 83 quadrupole couplings lay typically 10% from the measured ones, but small ones can be far off, and in four salts with nearly degenerate d orbitals Fe's Mössbauer splittings were mostly 1.6 to 3 times too large."}, "notes": ["The gradients are for atoms at rest. Vzz is the tensor's principal value of largest size. A coupling is the size of eQVzz/h, for the isotope's tabulated quadrupole moment Q (Stone, IAEA, INDC(NDS)-0833, 2021).", "Spin–orbit coupling is left out, which can move the gradients at and beside Te. In our tests it moved some heavy elements' by next to nothing, and Bi's in Bi₂Se₃ by over half.", "The gradients are those of the magnetic state, whose order, uneven filling of the orbitals or slight distortion can give a site a gradient or an asymmetry that the structure's symmetry forbids. Where it makes a site's atoms differ, the largest is given. An NQR line leaves out the hyperfine field of that order, which would split it.", "The remaining notes are on the crystal's structure and ground state.", "Without a U, r²SCAN+rVV10 can turn an insulating oxide or halide with moments into a metal.", "r²SCAN+rVV10 can give a metal moments that are too large, or that the real one lacks, and can choose the wrong order."], "caution": "Some of these results are doubtful; see the notes after them.", "values": {"sites": {"Ba": {"Vzz_1e21_V_per_m2": 6.07, "asymmetry": 0.62, "isotope": "137Ba", "quadrupole_coupling_size_MHz": 34.6, "highest_NQR_line_MHz": 18.4}, "Te": {"Vzz_1e21_V_per_m2": 78.7, "asymmetry": 0.05}, "Br": {"Vzz_1e21_V_per_m2": -3.37, "asymmetry": 0.03, "Vzz_axis": "at 55° to its shortest bond (to Ba)", "isotope": "79Br", "quadrupole_coupling_size_MHz": 25.2, "highest_NQR_line_MHz": 12.6}, "F": {"Vzz_1e21_V_per_m2": 0.76, "asymmetry": 0.62}}}, "structure": {"cell": {"a": 8.772, "b": 14.473, "c": 6.155}, "sites": [["Ba", "8j", 0.1789, 0.394, 0], ["Te", "4a", 0, 0, 0.25], ["Br", "8j", 0.1642, 0.6881, 0], ["F", "4b", 0.5, 0, 0.25]], "relaxed_in": "r²SCAN+rVV10", "starting_structure": "a calculated one from the Alexandria database"}, "ground_state": {"method": "r²SCAN+rVV10", "program": "dft", "energy_above_hull_meV_per_atom": 64, "magnetic_order": "ferromagnetic", "kind_of_order_is_decided_in_this_method": false}, "notes_on_the_results": {"notes": ["Among the atoms of Br, Vzz lies along 2 different directions.", "By Löwdin's projections, Br's p orbital along the axis of Vzz holds 1.85 electrons, and the two across it 1.79 each on average. These counts move charge from anions to cations, so they compare only between sites with like neighbours, and to about 0.03 electron. In our tests an imbalance of under 0.2 electron followed the gradient poorly.", "At Ba, Te and F, a coarser mesh of k-points may change the gradient by up to a quarter, or by 0.04 × 10²¹ V/m² where it is small.", "The remaining notes are on the crystal's structure and ground state.", "The magnetic order is undecided, since no order with opposed spins was tried."]}, "run_times": {"this_property": ["r²SCAN+rVV10 single point with electric field gradients, 2 runs (12 atoms, spin-polarised): 41 s (240 k-points) and 2.3 min (576 k-points) on 16 vCPUs (Intel Xeon).", "r²SCAN+rVV10 single point (12 atoms, 240 k-points, spin-polarised): 57 s on 16 vCPUs (Intel Xeon).", "Together these used 63 vCPU-minutes."]}}